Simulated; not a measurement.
{"formula": "Ba2CdAsP", "space_group": "Cmc2_1", "property": "refractive index and optical absorption", "method": {"name": "r²SCAN+rVV10 by independent particles, moved to HSE06's gap, without excitons, local fields, phonons or spin–orbit coupling", "program": "dft", "known_error": "In our tests on 54 crystals with direct gaps over 1.2 eV, it missed the refractive index measured below the gap by 3% on average, while Abbe numbers were about a quarter too high, and absorption near the edge was often only half the measured."}, "notes": ["The onsets share the error of HSE06's gap. In our tests on 150 semiconductors to which it gave 1 to 4 eV, HSE06 missed the measured gap by 0.3 eV on average, and was up to about 1 eV too narrow in ionic ones."], "caution": "Some of these results are doubtful; see the notes after them.", "structure": {"cell": {"a": 4.548, "b": 17.316, "c": 7.923}, "sites": [["Ba", "4a", 0, 0.0387, 0], ["Ba", "4a", 0, 0.2004, 0.3258], ["Cd", "4a", 0, 0.4066, 0.1445], ["As", "4a", 0, 0.1724, 0.726], ["P", "4a", 0, 0.4432, 0.8017]], "relaxed_in": "r²SCAN+rVV10", "starting_structure": "a calculated one from the Open Quantum Materials Database"}, "values": {"refractive_index_at_long_wavelengths": 2.99, "electronic_permittivity": 8.96, "refractive_index_at_589_nm": 3.64, "refractive_index_at_589_nm_by_polarisation": {"along a": 3.8, "along b": 3.54, "along c": 3.57}, "birefringence_at_long_wavelengths": 0.006, "birefringence_at_589_nm": 0.259, "abbe_number": null, "onset_of_direct_absorption_at_1_per_μm_eV": 1.49, "onset_above_band_gap_eV": 0.2, "onset_of_direct_absorption_at_10_per_μm_eV": 2.28, "direct_absorption_at_589_nm_per_μm": 7.1, "efficiency_of_an_ideal_solar_cell_0.5_μm_thick_by_direct_absorption_percent": 27.3}, "ground_state": {"method": "r²SCAN+rVV10", "program": "dft", "energy_above_hull_meV_per_atom": 6, "magnetic_order": "none"}, "notes_on_the_results": {"notes": ["Every transition is moved up by 0.33 eV, which makes the least direct gap 1.29 eV, as in HSE06. That is also its band gap.", "The transition across r²SCAN+rVV10's least direct gap, at Γ, is weak: its Kane energy 2|p|²/m is 0.55 eV, as a mean over polarisations (1.7 along a, 0.00 along b and 0.00 along c). The first transition at that point whose mean Kane energy is 1 eV or more lies 0.17 eV higher.", "Some polarisation reaches 1 per μm at 1.47 eV, and at 1.84 eV all of them do, a spread of 0.36 eV. By axis, it is first reached at 1.84 eV along a, 1.49 eV along b and 1.47 eV along c.", "Up to 8 eV, the mean ε₂, smoothed by 0.1 eV, has a peak of 14 at 3.8 eV.", "Light of 589 nm lies above the direct gap, so the index there is the real part of a complex one, which we haven't tested and which can change fast with the wavelength. The mean index rises by 0.3487 from 656 to 486 nm, for an Abbe number of 7.6, which doesn't count, since the crystal absorbs at or near those wavelengths.", "Sunlight (AM1.5G) offers 36.1 mA/cm² above the band gap of 1.29 eV, of which a film 500 nm thick on a mirror, with no reflection at its front, absorbs 29.9. With only the radiative loss of a perfect absorber with that gap, a film's efficiency would be 27.3%.", "The remaining notes are on the crystal's structure and ground state.", "At its size, the gap in r²SCAN+rVV10 is typically 20 to 40% too narrow, by our tests, and can be under half the real one."]}, "run_times": {"this_property": ["HSE06 single point (10 atoms, 48 k-points): 26 s on 16 vCPUs (Intel Xeon).", "r²SCAN+rVV10 single point with independent-particle optics (10 atoms, 144 k-points, 135 bands, k·p interpolation between the k-points): 2.4 min on 4 vCPUs (Intel Xeon).", "r²SCAN+rVV10 single point with independent-particle optics (10 atoms, 144 k-points, 1 k-point for the optics, 37 empty bands): 91 s on 4 vCPUs (Intel Xeon).", "Together these used 23 vCPU-minutes."]}}